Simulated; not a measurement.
{"formula": "BaNd2CuO5", "space_group": "P4/mbm", "property": "the electronic and static permittivities, Born charges and optical vibrations at Γ", "method": {"name": "the dielectric response, starting from the crystal as relaxed in B3LYP", "program": "our DFT code", "run_in": "B3LYP", "as_run": ["Our DFT code calculated the response to a field and the vibrations at Γ by perturbation theory in B3LYP, for the relaxed crystal, in its magnetic order. The force constants come from a coarser k-mesh than usual, on which soft polar vibrations come out too soft."], "by_quantity": ["birefringence: B3LYP, of the electrons alone, at long wavelengths; in size", "refractive index: B3LYP, of the electrons alone, at long wavelengths"], "in_general": "Perturbation theory gives the electronic permittivity and, except in most magnets, the Born charges. Where it can't take the ground state's functional, another stands in. Harmonic vibrations give the ions' part. Against measurements, r²SCAN's electronic permittivity was typically 5% off (HSE06's 2%), at worst 31% high or 66% low, and the top frequency 3%. Across 120 crystals, r²SCAN's static permittivity was typically 4% off below 20, and 21% above. Our DFT code gives the electrons' response and force constants. A repeat uses VASP. Our own scripts take slopes where runs give only forces or Berry phases, impose symmetry and sum rules, find the modes, and apply Gonze and Lee's formulas.", "caveats": ["Our PAW files hold the 4f electrons of Nd in the core, as those of a trivalent ion, so its 4f moments and levels are left out unless a method treats that shell by name."]}, "notes": ["Our DFT code calculated the response to a field and the vibrations at Γ by perturbation theory in B3LYP, for the relaxed crystal, in its magnetic order. The force constants come from a coarser k-mesh than usual, on which soft polar vibrations come out too soft."], "structure": {"cell": {"a": 6.789, "c": 5.891}, "sites": [["Ba", "2a", 0, 0, 0], ["Nd", "4h", 0.1739, 0.6739, 0.5], ["Cu", "2d", 0, 0.5, 0], ["O", "2b", 0, 0, 0.5], ["O", "8k", 0.3617, 0.8617, 0.242]], "relaxed_in": "B3LYP", "starting_structure": "a measured one from the Crystallography Open Database"}, "values": {"electronic_permittivity": 4.44, "static_permittivity": 25.0, "refractive_index": 2.106, "birefringence": 0.047, "lowest_optical_vibration_at_Γ_in_cm⁻¹": 66, "highest_vibration_at_Γ_without_the_longitudinal_shift_in_cm⁻¹": 643, "highest_vibration_at_Γ_with_the_longitudinal_shift_in_cm⁻¹": 643}, "notes_on_the_results": {"notes": ["Electronic permittivity ε∞, with the ions held: 4.37 in the plane of a and b and 4.57 along c, with a mean of 4.44. Well below the gap and above the vibrations, the mean gives a refractive index of 2.106, and the birefringence is 0.047, with the higher index for a field along c.", "Born charges in e, as means over directions: Ba +2.75, Nd +4.02 (principal values +3.65, +3.83 and +4.57), Cu +1.64 (principal values +0.34, +1.93 and +2.66), O1 −2.65 (principal values −2.94, −2.94 and −2.06), O2 −2.44 (principal values −3.11, −2.12 and −2.10).", "Static permittivity, with the ions free and the cell held: 25.2 in the plane of a and b and 24.6 along c, with a mean of 25.0. Of the 20.6 that the ions add to the mean, 5.99 comes from the vibration at 139 cm⁻¹ (kinetic energy 53% Cu, 28% O and 16% Nd), 4.01 from that at 90 cm⁻¹ (70% Ba and 15% O) and 2.64 from that at 239 cm⁻¹ (59% O and 39% Cu). The lowest vibration that adds 0.1 or more is at 87 cm⁻¹ (73% Ba and 23% Nd), and adds 1.40. The polar vibrations' mean frequency, weighted by what each adds and taken over inverse squares, is 133 cm⁻¹.", "Optical vibrations at Γ, without the longitudinal shift, run from 66 to 643 cm⁻¹, and number 51. The lowest one's kinetic energy is 83% O and 17% Ba, and the highest one's 99% O. With the field that a long polar wave brings, the polar vibrations reach 629 cm⁻¹ at most, so the highest frequency is still the 643 of one that isn't polar."]}, "run_times": {"this_calculation": ["Our DFT code, B3LYP DFPT Γ-point phonons with their ground state (18 atoms, 3×3×3 k-mesh, spin-polarised): 13 min on 32 vCPUs (AMD EPYC).", "Our DFT code, B3LYP single point (18 atoms, 3×3×3 k-mesh, spin-polarised): 2.1 min on 16 vCPUs (Intel Xeon).", "Our DFT code, B3LYP DFPT permittivity and Born charges with their ground state, 2 runs (18 atoms, spin-polarised): 4.8 min (3×3×3 k-mesh) and 7.8 h (5×5×5 k-mesh) on 32 vCPUs (AMD EPYC).", "Together these used 259 vCPU-hours."]}}